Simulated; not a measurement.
{"formula": "C15H18O5S2", "space_group": "Cc", "property": "relaxed structure and formation energy", "method": {"name": "r²SCAN+rVV10", "program": "dft", "known_error": "On molecular and organic crystals with hydrogen in our tests, none with a Hubbard U, it put 14 formation energies 0.1 eV per atom below their measured enthalpies, and made volumes 5% too small, on average. Its competing phases and elements may have used any of our builds. Put on one zero, their energies agreed within 0.13 meV per atom in nine of ten, but about one magnetic run in fifty ended in another state."}, "notes": ["The hull is built from a list of measured and predicted phases of these elements, in the same method. Most of those were relaxed by a learned potential and then loosely by DFT, which in a few left the potential's cell as it was.", "The formation energy leaves out zero-point energy, which matters with so much hydrogen.", "The cohesive energy is relative to free atoms, and not to free molecules.", "An organic compound can lie far above the hull and still keep, since its bonds change only over high barriers.", "The groups are judged by their atoms' distances, and leave out bonds to metals.", "A label such as C1 counts that element's sites, in the structure's order.", "The formation energy is relative to graphite, H₂ molecules, O₂ molecules and orthorhombic S₈.", "Our list of phases has no other structure of this formula, so none was compared.", "In a crystal of molecules, the gap in r²SCAN+rVV10 was typically 35 to 45% narrower than by G₀W₀ in our tests."], "structure": {"cell": {"a": 8.555, "b": 26.964, "c": 7.026, "beta": 115.83}, "sites": [["C", "4a", 0, 0.0437, 0], ["C", "4a", 0.0043, 0.3712, 0.1304], ["C", "4a", 0.0797, 0.2996, 0.3622], ["C", "4a", 0.1027, 0.4217, 0.1837], ["C", "4a", 0.1158, 0.4172, 0.5222], ["C", "4a", 0.1318, 0.3299, 0.2509], ["C", "4a", 0.2144, 0.4179, 0.417], ["C", "4a", 0.2717, 0.3189, 1.0098], ["C", "4a", 0.3038, 0.3261, 0.241], ["C", "4a", 0.3708, 0.1247, 0.7238], ["C", "4a", 0.4038, 0.4079, 0.4914], ["C", "4a", 0.4117, 0.2819, 0.3708], ["C", "4a", 0.4224, 0.3727, 0.3284], ["C", "4a", 0.427, 0.0794, 0.875], ["C", "4a", 0.4828, 0.3821, 0.7075], ["H", "4a", 0.0362, 0.2182, 0.8634], ["H", "4a", 0.1166, 0.1286, 0.2474], ["H", "4a", 0.1377, 0.0505, 0.0508], ["H", "4a", 0.1469, 0.2682, 0.4595], ["H", "4a", 0.1616, 0.4127, 0.6906], ["H", "4a", 0.1627, 0.4332, 0.0824], ["H", "4a", 0.1926, 0.2861, 0.9438], ["H", "4a", 0.2045, 0.3505, 0.911], ["H", "4a", 0.2371, 0.1206, 0.6063], ["H", "4a", 0.3446, 0.2473, 0.3015], ["H", "4a", 0.3362, 0.0692, 0.9382], ["H", "4a", 0.3964, 0.3142, 1.005], ["H", "4a", 0.4089, 0.3493, 0.7087], ["H", "4a", 0.4343, 0.2833, 0.5359], ["H", "4a", 0.442, 0.1362, 0.4603], ["H", "4a", 0.4482, 0.4744, 0.3457], ["H", "4a", 0.4847, 0.4078, 0.8288], ["H", "4a", 0.487, 0.4815, 0.6136], ["O", "4a", 0.0112, 0.4877, 0.7711], ["O", "4a", 0.0352, 0.1201, 0.7718], ["O", "4a", 0.2432, 0.2149, 0.711], ["O", "4a", 0.2803, 0.0356, 0.4864], ["O", "4a", 0.3934, 0.176, 0.0641], ["S", "4a", 0.3808, 0.183, 0.8538], ["S", "4a", 0.4373, 0.0351, 0.6815]], "relaxed_in": "r²SCAN+rVV10", "before_relaxation": {"source": "a measured one from the Crystallography Open Database", "space_group": "Cc", "cell": {"a": 8.707, "b": 26.568, "c": 7.453, "beta": 116.51}, "sites": [["C", "4a", 0, 0.0431, 0], ["C", "4a", 0.0051, 0.3731, 0.1266], ["C", "4a", 0.0827, 0.2989, 0.3367], ["C", "4a", 0.1044, 0.4238, 0.1867], ["C", "4a", 0.1169, 0.4165, 0.5056], ["C", "4a", 0.1307, 0.3304, 0.2337], ["C", "4a", 0.2147, 0.4179, 0.4088], ["C", "4a", 0.264, 0.3255, 0.9998], ["C", "4a", 0.3001, 0.3277, 0.2211], ["C", "4a", 0.3742, 0.1243, 0.7157], ["C", "4a", 0.4028, 0.4071, 0.4803], ["C", "4a", 0.4042, 0.2806, 0.3285], ["C", "4a", 0.4203, 0.3737, 0.3201], ["C", "4a", 0.4298, 0.0788, 0.8628], ["C", "4a", 0.4794, 0.3789, 0.6814], ["H", "4a", 0.0126, 0.2191, 0.8237], ["H", "4a", 0.0976, 0.1288, 0.2195], ["H", "4a", 0.1192, 0.0501, 0.0409], ["H", "4a", 0.1461, 0.2708, 0.4039], ["H", "4a", 0.1595, 0.413, 0.6437], ["H", "4a", 0.1637, 0.4341, 0.1075], ["H", "4a", 0.1931, 0.2969, 0.9368], ["H", "4a", 0.2058, 0.3557, 0.9331], ["H", "4a", 0.258, 0.1189, 0.6085], ["H", "4a", 0.3415, 0.2509, 0.263], ["H", "4a", 0.3532, 0.0701, 0.9224], ["H", "4a", 0.3704, 0.3227, 0.9912], ["H", "4a", 0.4169, 0.3482, 0.668], ["H", "4a", 0.4234, 0.2807, 0.4658], ["H", "4a", 0.448, 0.1317, 0.4809], ["H", "4a", 0.4525, 0.4739, 0.373], ["H", "4a", 0.4714, 0.3996, 0.7824], ["H", "4a", 0.4889, 0.4779, 0.5984], ["O", "4a", 0.0156, 0.4855, 0.7765], ["O", "4a", 0.0329, 0.118, 0.7722], ["O", "4a", 0.2518, 0.2161, 0.6965], ["O", "4a", 0.2908, 0.0325, 0.5002], ["O", "4a", 0.4039, 0.1786, 0.0317], ["S", "4a", 0.387, 0.1842, 0.8328], ["S", "4a", 0.4435, 0.033, 0.6875]]}}, "values": {"formation_energy_eV_per_atom": -0.233, "energy_above_hull_meV_per_atom": 232, "cohesive_energy_eV_per_atom": 4.68, "band_gap_eV": 3.78, "gap_is_direct": true, "least_direct_gap_eV": 3.78, "density_g_per_cm3": 1.56, "volume_Å3_per_atom": 9.12, "magnetic_order": "none", "covalent_groups_of_non_metals_per_formula_unit": {"C15H18O5S2": 1}, "dimensions_of_bonding": 0, "is_polar": true, "nearest_neighbours_Å": {"C–H": 1.08, "C–O": 1.21, "C–C": 1.34, "O–S": 1.44}, "neighbours": {"C1, C8, C12 and C15": "3 H at 1.09 Å and 1 C at 1.53 to 1.54 Å", "C2": "1 H at 1.09 Å and 3 C (1 at 1.53, 1 at 1.55 and 1 at 1.56 Å)", "C3": "1 H at 1.08 Å, 1 C at 1.34 Å and 1 S at 1.74 Å (C–C–S 113°)", "C4, C10 and C14": "1 H at 1.08 to 1.09 Å, 2 C at 1.49 to 1.56 Å (C–C–C 103 to 110°) and 1 S at 1.80 to 1.84 Å", "C5": "1 H at 1.08 Å and 2 C at 1.34 and 1.49 Å (C–C–C 112°)", "C6": "3 C (1 at 1.34, 1 at 1.51 and 1 at 1.53 Å)", "C7": "3 C (1 at 1.34, 1 at 1.49 and 1 at 1.50 Å)", "C9 and C11": "4 C at 1.49 to 1.56 Å", "C13": "1 O at 1.21 Å and 2 C at 1.55 and 1.56 Å", "H1, H2, H3, H4, H5, H6, H7, H8, H9, H10, H11, H12, H13, H14, H15, H16, H17 and H18": "1 C at 1.08 to 1.09 Å", "O1, O3, O4 and O5": "1 S at 1.44 to 1.45 Å", "O2": "1 C at 1.21 Å", "S1 and S2": "2 O at 1.44 to 1.45 Å (117 to 118° apart) and 2 C at 1.74 to 1.84 Å"}, "lowest_mixture_of_other_formulas": [{"formula": "H2O", "space_group": "R-3", "share_of_atoms": 0.375, "formation_energy_eV_per_atom": -1.067, "structure_is_from": "the Materials Project"}, {"formula": "C", "share_of_atoms": 0.325}, {"formula": "CH4", "space_group": "I-43m", "share_of_atoms": 0.25, "formation_energy_eV_per_atom": -0.258, "structure_is_from": "the Materials Project"}, {"formula": "S", "share_of_atoms": 0.05}], "energy_above_that_mixture_meV_per_atom": 232}, "measured": ["Measured at 298 K: a = 8.707 Å, b = 26.568 Å, c = 7.453 Å and β = 116.51° (Journal of Organic Chemistry, 2008; COD 4023201). The relaxed volume is 5.4% smaller. In the measured cell, the relaxed fractional coordinates put every atom but H within 0.22 Å of its measured place, and every H within 0.41 Å. A measured place of H is often rough, above all where it was found with X-rays, which hardly see H and put it too near the atom that it is bonded to."], "notes_on_the_results": {"notes": ["DFT reaches this structure both by itself and after a learned potential has taken the relaxation's first steps. No distortion of lower symmetry was looked for, except any that an order of spins or orbitals brings, so the crystal may be unstable against one.", "Its volume ends 5% smaller than in the measured structure from which it began. The calculation leaves out thermal and zero-point expansion.", "The strongest bonds, judged by their lengths, form separate C₁₅H₁₈O₅S₂ groups, and the shortest contact between those is H–O at 2.14 Å. Between atoms other than H it is C–O at 2.97 Å.", "No moments survive from a start with parallel spins.", "The band gap is direct, at the zone-boundary point k = (0, 1, 0). Here k is in the reciprocal axes of the conventional cell."]}, "run_times": {"relaxation_and_ground_state": ["The learned potential PET-MAD, first guess at the structure, which DFT may not use (80 atoms): 37 s on 4 vCPUs (Intel Xeon).", "r²SCAN+rVV10 single point, 2 runs (80 atoms, 12 k-points, spin-polarised): 29 to 49 s each on 16 vCPUs (Intel Xeon).", "r²SCAN+rVV10 relaxation, 4 runs (80 atoms): from 23 s (15 k-points, 2 steps) to 81 s (12 k-points, 15 steps) on 16 vCPUs (Intel Xeon), summing to 3.8 min.", "r²SCAN+rVV10 single point with band energies, 3 runs (80 atoms, 15 k-points): from 19 s (bands at 10 k-points) to 2.1 min (bands at 62 k-points) on 16 vCPUs (Intel Xeon), summing to 3.0 min.", "Together these used 2.2 vCPU-hours."]}}